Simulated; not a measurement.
{"formula": "Pd8Ge", "space_group": "I4/mmm", "property": "surface energy and work function", "of": {"face": "(1 0 0)", "termination": "half a plane of Pd2Ge, with 3 Pd at 1.36 Å beneath it as cut"}, "method": {"name": "r²SCAN on a slab", "program": "dft", "known_error": "In our r²SCAN tests, work functions were 0.2 eV too low on average and up to 0.7 (37 faces of 16 crystals), and five elements' mean surface energies within 21% of measurement; compounds' are untested."}, "notes": ["The surface stress is rough: in our test on one face of a metal, it went from 0.8 to 1.9 N/m with the mesh and the thickness.", "The cut leaves half of one plane on each side, and a face that ends in a whole plane can have very different values.", "The cut breaks 40.2 Pd–Pd (2.70 to 2.79 Å) and 15.4 Pd–Ge (2.72 to 2.74 Å) bonds per nm², for the two new faces together.", "The slab is bare and stoichiometric. A learned potential (PET-OMat) chose its cut and starting positions, from which r²SCAN relaxed it, with its middle held. A reconstruction may have been missed, and no other thickness was tried."], "values": {"surface_energy_J_per_m2": 1.59, "work_function_eV": 4.87, "tensile_surface_stress_averaged_over_directions_N_per_m": 2.2, "outer_atoms_move_out_from_slab_middle_A": {"Pd": -0.09, "Ge": -0.38}}, "structure": {"cell": {"a": 8.233, "c": 3.933}, "sites": [["Pd", "8h", 0.3361, 0.3361, 0], ["Pd", "8i", 0.3305, 0, 0], ["Ge", "2a", 0, 0, 0]], "relaxed_in": "r²SCAN", "starting_structure": "a calculated one from the Alexandria database", "slab": {"atoms": 54, "thickness_A": 12.3, "surface_cell": {"a": 7.87, "b": 8.23, "gamma": 90.0}}}, "ground_state": {"method": "r²SCAN", "program": "dft", "energy_above_hull_meV_per_atom": 42, "magnetic_order": "none"}, "notes_on_the_results": {"notes": ["Another cut of this face gives 1.6 J/m², as the mean of its two sides."]}, "run_times": {"this_property": ["The learned potential PET-OMat, first guess at the structure, which DFT may not use (9 atoms): 8 s on 4 vCPUs (AMD EPYC).", "The learned potential PET-OMat, screening and relaxations of candidate slabs, 3 runs (at most 112 atoms): from 61 s (1 face) to 3.9 min (13 faces) on 16 vCPUs, summing to 6.0 min.", "r²SCAN relaxation in a fixed cell, 4 runs (cell with vacuum): from 45 s (27 atoms, 50 k-points, 5 steps) to 79 s (54 atoms, 25 k-points, 6 steps) on 16 vCPUs (AMD EPYC), summing to 3.6 min.", "r²SCAN single point, 6 runs: from 34 s (9 atoms, 2,352 k-points) to 1.8 min (18 atoms, 784 k-points) on 16 vCPUs (AMD EPYC), summing to 7.0 min.", "r²SCAN single point, 2 runs (9 atoms): 62 s (1,421 k-points) and 2.0 min (1,568 k-points) on 4 vCPUs (AMD EPYC).", "Together these used 4.6 vCPU-hours.", "These runs were for 4 cuts of its faces together."]}}